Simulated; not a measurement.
{"formula": "Rb2NaInH6", "space_group": "Fm-3m", "property": "refractive index and optical absorption", "method": {"name": "r²SCAN by independent particles, moved to HSE06's gap, without excitons, local fields, phonons or spin–orbit coupling", "program": "dft", "known_error": "In our tests on 54 crystals with direct gaps over 1.2 eV, it missed the refractive index measured below the gap by 3% on average, while Abbe numbers were about a quarter too high, and absorption near the edge was often only half the measured."}, "notes": ["The onsets share the error of HSE06's gap. In our tests on 150 semiconductors to which it gave 1 to 4 eV, HSE06 missed the measured gap by 0.3 eV on average, and was up to about 1 eV too narrow in ionic ones.", "The remaining notes are on the crystal's structure and ground state.", "The gap in r²SCAN is typically 20 to 30% too narrow, by our tests."], "caution": "Some of these results are doubtful; see the notes after them.", "values": {"refractive_index_at_long_wavelengths": 1.83, "electronic_permittivity": 3.34, "refractive_index_at_589_nm": 1.89, "abbe_number": null, "onset_of_direct_absorption_at_1_per_μm_eV": 4.46, "onset_above_band_gap_eV": 2.27, "onset_of_direct_absorption_at_10_per_μm_eV": 5.19, "direct_absorption_at_589_nm_per_μm": 0, "efficiency_of_an_ideal_solar_cell_0.5_μm_thick_by_direct_absorption_percent": 0.6}, "structure": {"cell": {"a": 8.577}, "sites": [["Rb", "8c", 0.25, 0.25, 0.25], ["Na", "4a", 0, 0, 0], ["In", "4b", 0.5, 0.5, 0.5], ["H", "24e", 0.2712, 0, 0]], "relaxed_in": "r²SCAN", "starting_structure": "a calculated one from the Alexandria database"}, "ground_state": {"method": "r²SCAN", "program": "dft", "energy_above_hull_meV_per_atom": 4, "magnetic_order": "none"}, "notes_on_the_results": {"notes": ["Every transition is moved up by 0.49 eV, which makes the least direct gap 2.60 eV, as in HSE06. The band gap in HSE06 is 2.19 eV, and without phonons nothing is absorbed between the two.", "The transition across r²SCAN's least direct gap, at Γ, is forbidden or nearly so: its Kane energy 2|p|²/m is under 0.01 eV. The first transition at that point whose mean Kane energy is 1 eV or more lies 2.44 eV higher.", "Direct absorption that is under 1 per μm, but can still matter in a thick piece, begins at the least direct gap of 2.60 eV.", "Up to 10 eV, the mean ε₂, smoothed by 0.1 eV, has peaks of 8.5 at 6.0 eV and 2.8 at 9.8 eV.", "The index rises by 0.0442 from 656 to 486 nm, for an Abbe number of 20.1, which doesn't count, since the crystal absorbs at or near those wavelengths.", "Sunlight (AM1.5G) offers 10.9 mA/cm² above the band gap of 2.19 eV, of which a film 500 nm thick on a mirror, with no reflection at its front, absorbs 0.4 by direct transitions. With only the radiative loss of a perfect absorber with that gap, a film's efficiency would be 0.6%. With so indirect a gap a real film also absorbs with a phonon's help, as silicon does, and could be far more efficient."]}, "run_times": {"this_property": ["HSE06 single point (10 atoms, 4×4×4 k-mesh): 11 s on 16 vCPUs (Intel Xeon).", "r²SCAN single point with independent-particle optics (10 atoms, 5×5×5 k-mesh, 57 bands, k·p interpolation between the k-points): 13 s on 4 vCPUs (Intel Xeon).", "r²SCAN single point with independent-particle optics (10 atoms, 5×5×5 k-mesh, 1 k-point for the optics, 16 empty bands): 5 s on 4 vCPUs (Intel Xeon).", "Together these used 4.1 vCPU-minutes."]}}